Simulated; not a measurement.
{"formula": "SrAgBiF6", "space_group": "P4_2nm", "property": "piezoelectric response", "method": {"name": "r²SCAN, from the Berry phases and stresses of strained cells, the Born charges and the vibrations at Γ, at 0 K", "program": "dft", "known_error": "In our tests of r²SCAN on three crystals like wurtzite, d₃₃ was 2 to 20% from the measured one, and a soft crystal's coefficients, or those whose electrons' and atoms' parts largely cancel, can be much further off."}, "notes": ["The values leave out spin–orbit coupling.", "The remaining notes are on the crystal's structure and ground state.", "r²SCAN puts Cu's and Ag's filled d levels too high, so such a compound's gap is typically 1 to 2 eV too narrow, and can close.", "With spin–orbit coupling a gap in r²SCAN is usually too narrow, so it needn't be nearer the real one than the gap without."], "values": {"largest_longitudinal_e_C_per_m2": null, "largest_longitudinal_d_pC_per_N": null, "largest_shear_d_pC_per_N": null, "size_of_hydrostatic_d_pC_per_N": null, "largest_longitudinal_g_mV_m_per_N": null, "largest_thickness_coupling_k2_percent": null, "largest_shear_thickness_coupling_k2_percent": null, "largest_clamped_film_e31f_C_per_m2": null, "largest_harvesting_figure_GPa": null, "e_C_per_m2": null, "d_pC_per_N": null}, "structure": {"cell": {"a": 5.406, "c": 11.425}, "sites": [["Ag", "2a", 0, 0, 0], ["Sr", "2a", 0, 0, 0.3338], ["Bi", "2a", 0, 0, 0.664], ["F", "4c", 0.1889, 0.1889, 0.5061], ["F", "4c", 0.1871, 0.1871, 0.8155], ["F", "4c", 0.2047, 0.2047, 0.1731]], "relaxed_in": "r²SCAN", "starting_structure": "a calculated one from the Alexandria database"}, "ground_state": {"method": "r²SCAN", "program": "dft", "energy_above_hull_meV_per_atom": 107, "magnetic_order": "none"}, "notes_on_the_results": {"notes": ["No reliable coefficients were found. A vibration at Γ is imaginary, at 49i cm⁻¹, so in r²SCAN the crystal would distort, unless zero-point motion or heat holds it. The response to a strain is given only at a minimum. That vibration's kinetic energy is 60% F and 32% Bi. Moving the atoms along the vibration at 49i cm⁻¹ would lower the space group to Cm or Pc, or further, depending on how its components are combined."]}, "run_times": {"this_property": ["r²SCAN DFPT Γ-point phonons, permittivity and Born charges with their ground state (18 atoms, 32 k-points, further k-points of its own for the field's response): 46 s on 16 vCPUs (Intel Xeon)."]}}